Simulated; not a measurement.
{"formula": "YAgF4", "space_group": "I4_1/amd", "property": "electric field gradients and quadrupole couplings", "method": {"name": "r²SCAN", "program": "dft", "known_error": "In our tests on 74 crystals, 83 quadrupole couplings of various elements lay typically 10% from the measured ones, and within 25% four times in five, though small ones can be far off."}, "notes": ["The gradients are for atoms at rest. Vzz is the tensor's principal value of largest size.", "The remaining notes are on the crystal's structure and ground state.", "r²SCAN puts Cu's and Ag's filled d levels too high, so such a compound's gap is typically 1 to 2 eV too narrow, and can close."], "caution": "The crystal's structure or ground state is in some doubt; see the notes after the results.", "structure": {"origin_choice": 2, "cell": {"a": 5.619, "c": 10.729}, "sites": [["Ag", "4a", 0, 0.75, 0.125], ["Y", "4b", 0, 0.25, 0.375], ["F", "16f", 0.2822, 0, 0]], "relaxed_in": "r²SCAN", "starting_structure": "a calculated one from the Open Quantum Materials Database"}, "values": {"sites": {"Ag": {"Vzz_1e21_V_per_m2": 2.23, "asymmetry": 0.0, "Vzz_axis": "along c"}, "Y": {"Vzz_1e21_V_per_m2": -0.69, "asymmetry": 0.0}, "F": {"Vzz_1e21_V_per_m2": 2.02, "asymmetry": 0.19}}}, "ground_state": {"method": "r²SCAN", "program": "dft", "energy_above_hull_meV_per_atom": 50, "magnetic_order": "none"}, "notes_on_the_results": {"notes": ["By Löwdin's projections, Ag's d orbitals hold 9.98 electrons, and dxy + dx²−y² − (dxz + dyz)/2 − dz² is 0.00, with z along the axis of Vzz. These counts move charge from anions to cations, so they compare only between sites with like neighbours, and to about 0.03 electron. A positive imbalance makes Vzz more positive, but uneven p orbitals, which aren't counted, often outweigh it.", "The remaining notes are on the crystal's structure and ground state.", "The crystal lies 50 meV per atom above another structure of this formula, one built by analogy with a form of KGdF₄, in space group Pnma."]}, "run_times": {"this_property": ["r²SCAN single point with electric field gradients (12 atoms, 245 k-points): 8 s on 4 vCPUs (AMD EPYC).", "r²SCAN single point (12 atoms, 245 k-points): 10 s on 4 vCPUs (AMD EPYC).", "Together these used 72 vCPU-seconds."]}}